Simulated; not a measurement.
{"formula": "CoRuO4", "space_group": "Pnc2", "property": "altermagnetism and spin splitting", "method": {"name": "r²SCAN+U (U = 2.3 eV on Co)", "program": "The DFT code and BoltzTraP2 26.3.1", "known_error": "Its classing of a given order agreed with a second analysis for all 137 antiferromagnets in our tests, and r²SCAN overstated the largest splitting by 40% in the one metal that we set against photoemission (Yang et al., arXiv:2405.12575)."}, "notes": ["The remaining notes are on the crystal's structure and ground state.", "r²SCAN+U can choose the wrong magnetic order, or give one to a crystal that really has none."], "caution": "The crystal's structure or ground state is in some doubt; see the notes after the results.", "structure": {"cell": {"a": 5.019, "b": 4.383, "c": 5.545}, "sites": [["Co", "2a", 0, 0, 0], ["Ru", "2b", 0.5, 0, 0.3024], ["O", "4c", 0.1825, 0.2261, 0.2719], ["O", "4c", 0.3444, 0.7452, 0.5386]], "relaxed_in": "r²SCAN+U (U = 2.3 eV on Co)", "starting_structure": "a calculated one from the Alexandria database"}, "values": {"is_altermagnet": true, "largest_spin_moment_within_a_sphere_μB": 2.39, "wave_type": "d", "mean_splitting_in_the_top_1_eV_of_filled_states_eV": 0.07, "mean_splitting_in_the_bottom_1_eV_of_empty_states_eV": 0.047, "largest_splitting_in_those_filled_states_eV": 0.418, "largest_spin_polarisation_of_a_current_percent": 18, "is_clearly_below_other_sorts_of_order": true, "best_other_order_less_best_altermagnet_meV_per_magnetic_atom": 11}, "ground_state": {"method": "r²SCAN+U", "program": "dft", "energy_above_hull_meV_per_atom": 63, "magnetic_order": "antiferromagnetic"}, "notes_on_the_results": {"notes": ["In the calculated order, spins are parallel out to 3.02 Å, and opposed in all of the Co–Ru pairs at 3.51 Å and in all of the Co–Co pairs at 3.53 Å. The real crystal's pattern can be another.", "It is an altermagnet, of d-wave type. No translation or inversion takes one spin's atoms to the other's, but a glide reflection does. So the two spins' bands are split, with a sign that changes across two surfaces through Γ. Of the orders that were searched, the best that isn't an altermagnet lies 15 meV per Co or Ru atom higher. An order that alternates from cell to cell is no altermagnet. For each of the 7 distinct ways to double the cell, the one that is most like this order was also run, with no atom moved from this order's own relaxed structure. The lowest of those, which alternates across the (001) planes, lies 11 meV per Co or Ru atom higher. The energy that is given for the best other order counts the lowest of the doubled cells too.", "The splittings leave out spin–orbit coupling, and are between each band and the same band of the other spin at its k-point. A mean splitting is over a mesh of 1,009 k-points that is skewed to keep off the planes where symmetry allows no splitting. The largest splitting found in the top 1 eV of the filled states is 0.42 eV, between −0.87 and −0.45 eV from the Fermi level, at a point near k = (0.23, 0.19, 0.42). Bands are paired in order of energy, which understates a splitting where they cross. By BoltzTraP2, at 300 K and with one relaxation time for both spins, a current is polarised by up to 18%, one way roughly along [1 1 0] and the other way roughly along [1 −1 0]. Here k is in the reciprocal axes of the conventional cell.", "The remaining notes are on the crystal's structure and ground state.", "Another structure of this formula, one from our own calculations in space group Cmmm, lies 34 meV per atom below the crystal.", "The crystal comes out as a metal with its U, which suits insulators: a U favours moments, and an order of charges or orbitals that would open a gap can be missed.", "The ground state leaves out spin–orbit coupling, which is strong on Ru, and can change or remove the moments, and with them the order and any gap."]}, "run_times": {"this_property": ["r²SCAN+U single point with band energies (12 atoms, 672 k-points, bands at 504 k-points, spin-polarised): 72 s on 16 vCPUs (Intel Xeon).", "BoltzTraP2, band interpolation and Boltzmann transport for one spin (12 atoms, 6 bands, 504 irreducible k-points): 5 s on 16 vCPUs (AMD EPYC).", "r²SCAN+U single point, 8 runs (spin-polarised): from 36 s (12 atoms, 384 k-points) to 2.0 min (24 atoms, 192 k-points) on 16 vCPUs (Intel Xeon), summing to 8.3 min.", "Together these used 2.6 vCPU-hours."]}}